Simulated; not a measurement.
{"material": "amorphous SiO₂/largely crystalline HfO₂ with an oxide layer of Ti", "family": "dipole layers between amorphous silica and largely crystalline hafnia", "design": {"dopant": "Ti", "codopant": null, "share": 50}, "added_cations_1e14_per_cm2": {"Ti": 7.26}, "method": "Learned potentials made this structure. NEP89 quenched the two films, and PET-MAD relaxed them, and then, with every mass set to 25 u, melted the middle of the stack at 5000 K, held it at 3200 K for 4.5 ps, cooled it to 1400 K in 9 ps and then to 100 K, and relaxed it. r²SCAN at 500 eV (PAW, Γ point, dipole correction) then relaxed it for up to 12 steps, towards 0.12 eV/Å. Atoms tagged 0 stayed where the potentials put them, and those tagged 2 moved as one body. The undoped stacks' and crystalline oxides' values were calculated beforehand in the DFT code, with the same PAW files. A threshold shift is the vacuum step of a blank, which is the same stack with a layer of HfO₂, less this stack's.", "check_against_measurements": "This method missed its check: for six elements, differences between mean shifts were 0.32 V off, where 0.25 was allowed and predicting no change gives 0.44. That supports a large change's direction, and not its size. The other quantities are unchecked. Measured with Ti alone, in other stacks: about +0.25 V for 1 nm of its oxide (Maeng et al., Applied Physics Letters 96, 082905, 2010).", "limits": "There is no silicon channel, gate metal or fixed charge, and the layer was put at the interface by hand. The potentials have no explicit long-range electrostatics. PET-MAD's energies favour large dipoles more than r²SCAN's do, so it probably exaggerates differences between layers. The slab's free faces can set its gap. The melt's height is fixed by an assumed volume for each oxide, which the added thickness mostly repeats.", "note": "This is one small glass. Its step scatters from glass to glass by 0.6 to 1.2 V, depending on the layer, so only the mean of many is a prediction. A state's shares are as the DFT code divides it among the atoms, and another division would give other shares.", "zero_of_the_shifts": "The blank only adds HfO₂ to HfO₂, which should shift nothing, yet its vacuum step lies 0.26 ± 0.05 V from that of the stack with no layer, for an unknown cause. So the zero of these shifts is unsure by about that much, and those from the blank were mostly more negative than the measured ones. This layer's mean shift is negative from the blank and positive from the stack with no layer, so the calculation doesn't show which way it moves a threshold.", "threshold_shift_of_all_cells_V": {"mean": -0.029, "standard_error": 0.062, "cells": 127, "mean_from_the_stack_with_no_layer": 0.234}, "r2SCAN": {"vacuum_step_hafnia_less_silica_eV": -1.897, "slab_gap_eV": 3.638, "highest_filled_state_shares": {"O": 0.96, "Si": 0.0, "Hf": 0.04, "Ti": 0.01}, "lowest_empty_state_shares": {"O": 0.19, "Si": 0.0, "Hf": 0.04, "Ti": 0.77}, "threshold_shift_V": 0.726, "largest_force_left_eV_per_angstrom": 1.025, "dopants": {"Ti": {"effective_coordination_number": 4.17, "oxygen_bond_angstrom": 1.837, "share_of_its_oxygens_on_Si": 0.29, "share_of_its_oxygens_on_Hf": 0.57}}, "Si_O_Si_bridges": 44, "oxygens_on_one_Si": 8, "O_O_bonds": 0}, "structure_from_the_learned_potentials": {"cell_angstrom": [10.5, 10.5, 29.0], "elements": "O O O O O Si Si O O O O O O O Si O O Si O O O Si Si Si Si O O Si O O O Si O Si O O O O O O O Si O O O Si O Si O O Si Si O O Si O Si O O Si Si O O O Si O Si O O Si O Si Hf Hf Hf Hf Hf O O O O Hf O O Hf O Hf Hf Hf O O O O Hf O Hf O O O O O O O O O O O O O O O Hf Hf O Hf O Hf O O O Hf O Hf O O O O Hf O Hf O Hf Hf Hf O O O O O O O O O Hf O O Ti Ti O Ti O O O O O Ti O Ti Ti O O Ti O O Ti O O O", "tags": "111011110011111000011110100010110000011011011000010000010010110001100001212121212122212122111222111222212211211212212212111122111111212212212211111111111111111111111111", "positions_angstrom": [[4.59, 6.424, 15.456], [2.425, 7.823, 10.475], [2.206, 4.59, 10.056], [6.349, 4.383, 5.74], [6.885, 9.08, 9.046], [3.181, 7.394, 11.845], [1.623, 3.543, 11.187], [4.572, 6.617, 11.44], [3.03, 7.819, 6.093], [0.044, 4.913, 8.471], [10.339, 0.46, 9.773], [7.208, 6.455, 13.829], [2.09, 1.434, 18.48], [6.88, 5.288, 11.564], [4.992, 1.713, 13.54], [4.617, 9.996, 6.261], [5.6, 1.878, 5.747], [1.66, 4.864, 8.527], [2.139, 3.711, 7.495], [10.227, 5.672, 14.771], [7.008, 7.907, 11.38], [7.92, 5.419, 12.821], [2.511, 9.036, 9.426], [7.954, 4.515, 6.005], [6.132, 6.58, 10.944], [3.749, 8.804, 8.442], [10.024, 2.492, 7.426], [2.183, 3.877, 5.874], [6.348, 2.411, 10.234], [4.959, 3.397, 7.82], [4.49, 0.935, 12.1], [9.727, 1.835, 10.332], [3.728, 3.622, 5.444], [8.817, 10.15, 6.141], [9.662, 0.844, 5.409], [1.021, 2.878, 5.279], [1.15, 9.013, 8.439], [9.359, 5.999, 12.25], [6.293, 6.526, 9.322], [2.187, 6.271, 7.932], [1.131, 4.241, 12.545], [7.16, 1.568, 11.369], [5.723, 0.973, 8.219], [9.231, 8.752, 10.028], [2.691, 10.379, 10.326], [6.803, 7.678, 8.292], [1.872, 5.429, 5.465], [10.202, 9.527, 8.923], [5.679, 7.827, 7.122], [6.538, 1.993, 12.811], [5.149, 3.364, 6.192], [10.038, 2.383, 5.798], [9.385, 9.998, 7.642], [8.171, 4.303, 7.62], [5.798, 0.552, 6.637], [3.865, 2.066, 9.691], [9.48, 3.697, 8.368], [8.848, 3.365, 5.258], [2.404, 2.245, 11.71], [4.233, 8.568, 6.927], [7.658, 9.081, 10.466], [8.746, 2.782, 9.454], [7.244, 10.468, 6.257], [8.555, 5.945, 5.488], [9.135, 7.288, 6.207], [3.664, 8.649, 12.742], [5.287, 2.3, 8.996], [8.223, 7.359, 7.566], [0.26, 7.228, 6.385], [1.817, 6.752, 6.42], [8.934, 8.699, 5.406], [3.382, 1.205, 10.964], [0.987, 1.359, 23.305], [7.843, 6.509, 18.328], [3.582, 3.109, 22.221], [10.384, 8.197, 19.656], [8.83, 6.609, 22.197], [3.357, 2.88, 16.696], [2.466, 4.858, 21.925], [1.986, 6.734, 12.735], [7.71, 4.86, 21.913], [5.612, 0.066, 15.987], [4.953, 3.113, 23.694], [7.395, 10.103, 23.731], [6.247, 1.357, 23.317], [7.398, 10.312, 16.659], [3.583, 6.611, 22.218], [0.096, 4.847, 19.622], [8.828, 10.109, 22.196], [2.139, 3.106, 23.742], [6.79, 1.716, 18.747], [1.4, 10.272, 13.677], [3.498, 8.236, 18.09], [6.247, 4.859, 23.314], [10.197, 3.108, 23.672], [0.992, 4.856, 23.307], [1.057, 9.757, 19.092], [7.12, 7.023, 16.596], [3.828, 6.615, 20.218], [4.992, 1.365, 21.735], [4.992, 8.359, 21.734], [7.396, 6.609, 23.728], [2.138, 6.609, 23.734], [6.248, 9.828, 19.437], [7.712, 8.358, 21.91], [10.239, 1.362, 21.716], [5.669, 8.94, 14.907], [4.151, 3.076, 19.716], [10.24, 8.363, 21.718], [8.071, 3.139, 16.196], [1.114, 4.218, 17.778], [6.249, 8.356, 23.312], [8.008, 10.308, 18.5], [7.395, 3.11, 23.73], [0.991, 8.36, 23.305], [6.787, 4.59, 18.646], [3.58, 10.112, 22.217], [4.951, 10.112, 23.689], [9.207, 1.285, 14.487], [2.137, 10.11, 23.738], [8.124, 3.126, 18.166], [9.147, 3.242, 19.987], [5.011, 1.104, 19.474], [9.271, 10.183, 20.157], [10.198, 6.61, 23.672], [4.951, 6.61, 23.694], [2.18, 5.137, 15.556], [4.76, 8.353, 19.652], [2.873, 8.806, 15.766], [3.11, 6.719, 16.704], [1.035, 6.985, 16.925], [4.997, 5.094, 19.528], [8.828, 3.11, 22.197], [2.407, 10.038, 17.593], [2.464, 1.361, 21.922], [10.24, 4.857, 21.72], [0.956, 0.123, 16.358], [2.466, 8.363, 21.924], [4.99, 4.864, 21.734], [3.744, 10.132, 20.116], [10.195, 10.115, 23.671], [7.711, 1.358, 21.919], [9.344, 5.111, 17.825], [0.295, 1.318, 19.623], [8.171, 3.992, 13.532], [9.412, 1.388, 18.183], [0.397, 5.443, 16.438], [3.015, 9.591, 14.124], [9.002, 6.494, 20.101], [2.842, 3.443, 15.068], [6.138, 6.909, 19.314], [6.072, 1.736, 14.992], [7.2, 10.47, 11.117], [1.026, 6.602, 19.631], [4.158, 3.102, 13.812], [0.476, 0.896, 14.821], [8.773, 1.77, 11.632], [7.864, 2.498, 14.533], [0.438, 5.8, 13.113], [0.414, 2.895, 10.385], [4.381, 0.38, 17.604], [6.175, 7.208, 15.102], [3.673, 5.182, 18.046], [4.072, 0.584, 14.502], [2.596, 3.261, 18.34], [8.835, 8.374, 18.32], [1.353, 2.484, 14.809], [1.283, 3.179, 19.974]]}, "structure_after_r2SCAN": {"cell_angstrom": [10.5, 10.5, 29.0], "elements": "O O O O O Si Si O O O O O O O Si O O Si O O O Si Si Si Si O O Si O O O Si O Si O O O O O O O Si O O O Si O Si O O Si Si O O Si O Si O O Si Si O O O Si O Si O O Si O Si Hf Hf Hf Hf Hf O O O O Hf O O Hf O Hf Hf Hf O O O O Hf O Hf O O O O O O O O O O O O O O O Hf Hf O Hf O Hf O O O Hf O Hf O O O O Hf O Hf O Hf Hf Hf O O O O O O O O O Hf O O Ti Ti O Ti O O O O O Ti O Ti Ti O O Ti O O Ti O O O", "tags": "111011110011111000011110100010110000011011011000010000010010110001100001212121212122212122111222111222212211211212212212111122111111212212212211111111111111111111111111", "positions_angstrom": [[5.535, 6.737, 16.234], [2.563, 7.945, 10.581], [2.224, 4.637, 10.051], [6.349, 4.383, 5.74], [6.888, 9.079, 9.048], [3.334, 7.379, 11.895], [1.68, 3.537, 11.141], [4.706, 6.61, 11.454], [3.03, 7.819, 6.093], [0.044, 4.913, 8.471], [10.259, 0.401, 9.799], [7.338, 6.582, 13.955], [3.08, 1.77, 18.825], [7.096, 5.39, 11.659], [5.181, 1.71, 13.408], [4.617, 9.996, 6.261], [5.6, 1.878, 5.747], [1.66, 4.864, 8.527], [2.139, 3.711, 7.495], [10.916, 5.546, 14.933], [7.069, 7.977, 11.403], [8.087, 5.575, 12.953], [2.528, 9.087, 9.444], [7.954, 4.515, 6.005], [6.27, 6.613, 10.985], [3.749, 8.804, 8.442], [10.024, 2.492, 7.426], [2.183, 3.877, 5.874], [6.48, 2.413, 10.206], [4.959, 3.397, 7.82], [4.409, 0.821, 12.205], [9.868, 1.836, 10.378], [3.728, 3.622, 5.444], [8.817, 10.15, 6.141], [9.662, 0.844, 5.409], [1.021, 2.878, 5.279], [1.15, 9.013, 8.439], [9.51, 6.276, 12.534], [6.372, 6.525, 9.358], [2.187, 6.271, 7.932], [0.813, 4.18, 12.337], [7.323, 1.591, 11.358], [5.723, 0.973, 8.219], [9.266, 8.656, 9.976], [2.65, 10.484, 10.309], [6.803, 7.678, 8.292], [1.872, 5.429, 5.465], [10.202, 9.527, 8.923], [5.679, 7.827, 7.122], [6.625, 1.882, 12.77], [5.149, 3.364, 6.192], [10.038, 2.383, 5.798], [9.385, 9.998, 7.642], [8.171, 4.303, 7.62], [5.798, 0.552, 6.637], [3.977, 2.111, 9.786], [9.48, 3.697, 8.368], [8.848, 3.365, 5.258], [2.604, 2.424, 11.849], [4.233, 8.568, 6.927], [7.73, 9.086, 10.43], [8.922, 2.908, 9.607], [7.244, 10.468, 6.257], [8.555, 5.945, 5.488], [9.135, 7.288, 6.207], [3.798, 8.51, 12.975], [5.356, 2.314, 9.008], [8.223, 7.359, 7.566], [0.26, 7.228, 6.385], [1.817, 6.752, 6.42], [8.934, 8.699, 5.406], [3.386, 1.263, 11.012], [1.997, 1.708, 23.569], [8.785, 6.858, 18.516], [4.591, 3.458, 22.484], [11.293, 8.566, 19.906], [9.839, 6.958, 22.46], [4.204, 3.158, 16.948], [3.475, 5.207, 22.188], [2.202, 6.511, 12.661], [8.72, 5.209, 22.176], [6.548, 0.366, 16.134], [5.962, 3.462, 23.957], [8.404, 10.453, 23.994], [7.256, 1.707, 23.58], [8.27, 10.59, 16.967], [4.592, 6.96, 22.481], [1.049, 5.233, 19.862], [9.837, 10.458, 22.46], [3.148, 3.456, 24.005], [7.721, 2.069, 19.019], [2.129, 10.659, 13.972], [4.266, 8.603, 18.395], [7.256, 5.208, 23.577], [11.206, 3.458, 23.936], [2.001, 5.206, 23.571], [1.962, 10.111, 19.316], [8.395, 7.098, 16.638], [4.827, 6.974, 20.487], [6.001, 1.714, 21.998], [6.002, 8.708, 21.997], [8.405, 6.958, 23.992], [3.147, 6.959, 23.997], [7.171, 10.189, 19.745], [8.721, 8.708, 22.173], [11.248, 1.712, 21.979], [6.665, 9.127, 15.238], [5.136, 3.417, 20.007], [11.249, 8.712, 21.981], [9.022, 3.58, 16.494], [1.99, 4.524, 17.991], [7.258, 8.706, 23.576], [8.91, 10.677, 18.779], [8.404, 3.459, 23.994], [2.0, 8.709, 23.568], [7.74, 4.942, 19.0], [4.59, 10.461, 22.48], [5.96, 10.461, 23.952], [10.01, 1.59, 14.767], [3.146, 10.459, 24.001], [9.065, 3.474, 18.464], [10.152, 3.56, 20.265], [5.926, 1.456, 19.692], [10.219, 10.54, 20.419], [11.207, 6.959, 23.935], [5.961, 6.96, 23.957], [3.069, 5.489, 15.793], [5.675, 8.717, 19.88], [3.606, 8.985, 15.967], [3.831, 7.06, 17.073], [1.687, 7.22, 17.065], [5.925, 5.426, 19.776], [9.838, 3.459, 22.461], [3.328, 10.442, 17.857], [3.473, 1.711, 22.186], [11.249, 5.207, 21.983], [1.866, 0.521, 16.642], [3.476, 8.712, 22.187], [5.999, 5.213, 21.998], [4.682, 10.483, 20.376], [11.205, 10.464, 23.934], [8.72, 1.708, 22.182], [10.244, 5.382, 18.145], [1.233, 1.677, 19.88], [8.383, 4.164, 13.658], [10.344, 1.742, 18.444], [1.193, 5.63, 16.588], [3.625, 9.723, 14.303], [9.963, 6.837, 20.348], [3.602, 3.734, 15.38], [6.958, 7.298, 19.232], [7.039, 2.049, 15.254], [7.39, 10.516, 11.036], [1.976, 6.987, 19.806], [4.598, 3.11, 13.926], [1.252, 1.283, 15.145], [8.922, 1.839, 11.693], [8.633, 2.815, 14.923], [0.615, 5.743, 13.156], [0.794, 2.574, 10.212], [5.344, 0.686, 17.797], [7.035, 7.39, 15.495], [4.442, 5.424, 18.435], [4.948, 0.604, 14.617], [3.509, 3.658, 18.64], [9.719, 8.725, 18.606], [2.001, 2.953, 15.178], [2.27, 3.58, 20.211]]}, "run_times": ["melt and quench of 2 cells with the learned potential PET-MAD, 64 runs (168 atoms): 2,288 to 5,323 s each on 4 vCPUs (AMD EPYC, Intel Xeon).", "r²SCAN relaxation, 128 runs (168 atoms): 71 to 881 s each on 16 vCPUs (AMD EPYC, Intel Xeon).", "HSE06 single point, 4 runs (168 atoms): 429 to 846 s each on 16 vCPUs (AMD EPYC, Intel Xeon)."]}